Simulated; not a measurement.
{"fragment": "HCl", "formula": "HCl", "covered_by": "Si*, 3 in the cell, or 2.6 a nm²", "face": "NiSi(111)", "about": "Part of a network of reactions for the thermal atomic layer deposition of NiSi on itself. The slab was cut from the crystal at rev-vdW-DF2's lattice (a = 5.156, b = 3.364, c = 5.600 Å), and is 8.2 Å thick, with its lowest 57% of atoms held and Ni and Si outermost. In rev-vdW-DF2 it had the lowest surface energy, by only 1 to 3%, of 39 endings of 9 low-index faces that aren't polar, each in its smallest cell, at chemical potentials midway between those of the film's equilibria with its two neighbouring solids. In rev-vdW-DF2's tests of this slab with Cl, CO and an adatom, a finer k-mesh than the energies' moved an energy of adsorption by up to 0.01 eV (0.8%), a wider cell (where the site was the same) by 0.009 eV (0.7%), and more held layers by 0.03 eV (2.3%), where the percentages are of those energies' mean size.", "method": "Plane-wave PAW DFT in our DFT code. rev-vdW-DF2 made the structures and vibrations, from starts that learned potentials proposed, and r²SCAN+rVV10, optB88-vdW and RPBE are single points on those structures. optB88-vdW is close kin to rev-vdW-DF2, so their agreement shows little. RPBE has no dispersion, so it binds large fragments too weakly, to the slab and to each other. A star marks what is adsorbed. Energies are electronic, with no zero-point energy unless they say so. PET-MAD ran with D3 dispersion. The slab is Ni42Si48, with its lowest 51 atoms held, in a cell of 1.16 nm² by 25 Å, with a dipole correction. Its k-mesh is 2×2 shifted for structures and 3×3 shifted for energies, which are extrapolated from a Gaussian smearing of 0.2 eV. Each energy had a search for lower electronic states. rev-vdW-DF2's also tested for a magnet, and the other methods have spin only where it found one. In a bond or a structure the slab's atoms are marked (s) and the layer's (l), and z is from the slab's highest atom under the layer alone. Atoms count as bonded within 1.22 times the sum of their covalent radii plus 0.1 Å, and hollows of different stacking aren't told apart. Wavenumbers are with the slab held still, so by the reduced mass the stretch of a bond to one of its atoms is too low, by up to about half where that atom is much the lighter. The layer is held still too, so the stretch of a heavy atom's bond to one of its light atoms can be several times too low. The layer serves as the surface. Its atoms stay near their places in the lowest arrangement found in which all touch the slab, and none of the slab's moves by over about 1.8 Å. Each energy is taken against that layer alone. Whatever the equation names is added to the whole layer. Whether such a layer would form, or last at a process's temperature, isn't tested here.", "the_layer_alone_in_rev-vdW-DF2": {"copies_by_their_bonds": {"Si to 2 Ni and 3 Si": 3}}, "known_errors": ["Against 9 binding energies of H, O and small molecules on Ru, Rh and Ir, derived from measurements, the mean absolute error was 0.33 eV (29% of the mean size) in rev-vdW-DF2, 0.49 (43%) in r²SCAN+rVV10, 0.33 (29%) in optB88-vdW and 0.29 (25%) in RPBE. In rev-vdW-DF2, all of them were too strong. RPBE's error is mostly that of NH₃ and two alkanes, which it binds too weakly or not at all. In rev-vdW-DF2, 7 differences between them of over 0.2 eV (0.61 on average) were 25% off, and 100% had the right sign. So rev-vdW-DF2 missed our pass mark (0.2 eV and 25%, with differences under 50% off and 85% right in sign). Trends between faces are barely tested. No measured case had a halogen, a precursor or a large ligand, or was on Mo or a compound.", "That check is of clean faces. Among spectators only two values were checked, water's binding among O on Ru and CO's barrier to burning among O on Rh (with 0.44 of a layer, against the measured 0.5), and the mean absolute error was 0.18 eV (20% of the mean size) in rev-vdW-DF2, 0.33 (37%) in r²SCAN+rVV10, 0.18 (21%) in optB88-vdW and 0.27 (30%) in RPBE. These are too few for a pass.", "A lower arrangement may exist. A fragment that is no step's reactant has seldom had such a start.", "Of 161 random states and tops on covered faces, a search twice as long from another seed found one lower by over 0.1 eV for 29 (18%), by 1.12 eV at most, and only a higher one for 25. It found one for 1 of the 2 that had none.", "In 14 random cases with no spin in the narrower cells, VASP's r²SCAN+rVV10 gave the saddles' heights over their two ends within 0.008 eV of this program's on average (1.0% of their mean size), and 0.04 eV at worst."], "search": "The learned potential PET-MAD relaxed 32 starts, and then 16 changes to the lowest. Another learned potential relaxed the lowest again, with more starts. DFT relaxed 5 of the proposed structures.", "reaction": "HCl(g) → HCl*", "its_energy_eV": {"covered": {"rev-vdW-DF2": -0.25, "r²SCAN+rVV10": -0.25, "optB88-vdW": -0.29, "RPBE": 0.04, "range": "0.33 eV, 159% of their mean size (0.04 eV without RPBE)", "signs": "differ, but only by RPBE's"}, "clean": {"rev-vdW-DF2": -0.28, "r²SCAN+rVV10": -0.29, "optB88-vdW": -0.31, "RPBE": 0.04}}, "rise_from_the_clean_face_eV": {"rev-vdW-DF2": 0.03, "r²SCAN+rVV10": 0.04, "optB88-vdW": 0.02, "RPBE": 0.0, "range": "0.04 eV, of values near zero (0.02 eV without RPBE)", "signs": "too near zero to tell"}, "in_rev-vdW-DF2": {"bonded": "no bond to the slab", "bonded_on_the_clean_face": "no bond to the slab", "bonds_to_the_slab_Å": "none, and the nearest contact is 2.48 Å", "own_bonds_Å": {"Cl1–H2": 1.31}, "bader_charge_e": -0.08, "bader_charges_e": {"Cl1": -0.33, "H2": 0.25}, "work_function_eV": {"the_layer_alone": 4.85, "with_it": 5.15}, "wavenumbers_cm-1": "11 26 65 232 264 2509", "structure_Å": "Cl1 0.00 0.00 3.08; H2 -0.36 0.25 1.84"}, "run_times": ["a search for a fragment's layers with the learned potential PET-MAD (111 atoms): 1,681 s on 16 vCPUs (AMD EPYC).", "anneals by molecular dynamics, and relaxations with a learned potential, and not DFT (93 atoms): 109 s on one shared H100.", "relaxations with a learned potential, and not DFT, 2 runs (93 to 95 atoms): 1 to 6 s each on one shared H100.", "rev-vdW-DF2 relaxation of a slab in our DFT code, 7 runs (93 to 95 atoms): 56 to 497 s each on 16 vCPUs (AMD EPYC, Intel Xeon).", "rev-vdW-DF2 single point on a slab in our DFT code, with a search for lower electronic states, 3 runs (93 to 95 atoms): 19 to 324 s each on 16 vCPUs (AMD EPYC, Intel Xeon).", "a search for a fragment's poses with the learned potential PET-MAD (95 atoms): 400 s on 16 vCPUs (Intel Xeon).", "r²SCAN+rVV10 single point on a slab in our DFT code, with a search for lower electronic states, 2 runs (93 to 95 atoms): 116 to 159 s each on 16 vCPUs (AMD EPYC).", "optB88-vdW single point on a slab in our DFT code, with a search for lower electronic states, 2 runs (93 to 95 atoms): 39 to 56 s each on 16 vCPUs (AMD EPYC).", "RPBE single point on a slab in our DFT code, with a search for lower electronic states, 2 runs (93 to 95 atoms): 47 to 48 s each on 16 vCPUs (AMD EPYC, Intel Xeon).", "rev-vdW-DF2 force constants of an adsorbate by finite differences in our DFT code (95 atoms): 576 s on 16 vCPUs (Intel Xeon)."]}